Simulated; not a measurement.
{"formula": "LiGaTe2", "space_group": "I-42d", "property": "lattice thermal conductivity", "of": {"temperature_K": 300}, "method": {"name": "the phonons' Boltzmann equation with three-phonon, four-phonon and isotope scattering, and wave-like tunnelling between branches, on forces from r²SCAN+rVV10", "program": "The DFT code, phono3py 4.13 and FourPhonon 1.3, with our own scripts for the force constants", "known_error": "In our test of r²SCAN near 300 K on 44 crystals that are bonded in three dimensions, it lay typically 13% above single crystals' measured values and 50% above polycrystals', and one in ten was off by a factor of 2."}, "notes": ["The crystal is taken as perfectly ordered, and any mixing of its elements on one kind of site, as in a solid solution, would usually lower the conductivity, and greatly if their masses differ widely.", "The conductivity is a mean over directions, for the perfect lattice as it is at 0 K, whether or not that survives to this temperature.", "The force constants were fitted to the forces in 140 randomly displaced supercells, with Born charges found by perturbation theory with r²SCAN.", "The strongest bonds set the cubic forces' share, which says little of a loosely held atom.", "The carriers' medians are weighted by the heat that each mode carries, and that of the free path needn't be the product of the other two. These medians follow whichever modes still carry the heat, so more scattering can raise them.", "Branches are counted from the lowest at each wavevector.", "The phonons' mesh has 1,210 wavevectors, and a listed mode's share of the heat is that of all its equivalent wavevectors together. The modes nearest Γ also stand for the longer waves that the mesh misses, so their shares, and those of the lowest frequencies, depend on the mesh. The four-phonon rates are sampled at random, so the lifetime and share of a mode that is scattered mostly that way can be far off.", "Tunnelling between branches is in the conductivity, and is left out of the shares of the heat and of the medians.", "The grains' walls are taken to scatter every phonon. The values by axis within one grain include tunnelling.", "Wavevectors q are in the reciprocal axes of the conventional cell.", "The values leave out spin–orbit coupling.", "The remaining notes are on the crystal's structure and ground state.", "The gap in r²SCAN+rVV10 is typically 20 to 30% too narrow, by our tests.", "With spin–orbit coupling a gap in r²SCAN+rVV10 is usually too narrow, so it needn't be nearer the real one than the gap without."], "structure": {"cell": {"a": 6.335, "c": 11.754}, "sites": [["Li", "4a", 0, 0, 0], ["Ga", "4b", 0, 0, 0.5], ["Te", "8d", 0.2654, 0.25, 0.125]], "relaxed_in": "r²SCAN+rVV10", "starting_structure": "a calculated one from the Materials Project"}, "values": {"conductivity_W_per_m_K": 5.9, "conductivity_by_axis_W_per_m_K": {"a": 5.3, "b": 5.3, "c": 7.2}, "isotopically_pure_conductivity_W_per_m_K": 6.1, "conductivity_in_100_nm_grains_W_per_m_K": 3.0, "conductivity_by_axis_within_one_100_nm_grain_W_per_m_K": {"a": 2.8, "b": 2.8, "c": 3.5}, "frequency_below_which_heat_is_carried_in_100_nm_grains_cm-1": {"50%": 39, "90%": 82}, "percent_of_heat_by_the_lowest_three_branches_in_100_nm_grains": 61, "lattice_thermal_diffusivity_mm2_per_s": 4.5, "isochoric_heat_capacity_MJ_per_m3_K": 1.31, "heat_carriers": {"median_free_path_nm": 110, "median_speed_km_per_s": 1.5, "median_lifetime_ps": 61, "percent_of_heat_capacity_that_carries_half_the_heat": 1.3}, "frequency_below_which_heat_is_carried_cm-1": {"50%": 30, "90%": 69}, "percent_of_heat_by_frequency_cm-1": {"0 to 10": 3, "10 to 20": 22, "20 to 30": 22, "30 to 40": 23, "40 to 50": 7, "50 to 60": 6, "60 to 70": 6, "70 to 80": 4, "80 to 90": 3, "over 90": 3}, "percent_of_heat_by_branch": {"1": 27, "2": 29, "3": 21, "4": 4, "5": 3, "6": 4, "7 to 24": 12}, "modes_that_carry_the_most_heat": [{"branch": 3, "at": "q = (1/11, 0, 1/5)", "equivalent_wavevectors": 8, "frequency_cm-1": 25, "speed_km_per_s": 3.2, "lifetime_ps": 93, "percent_of_heat": 3.2}, {"branch": 2, "at": "q = (1/11, 0, 0)", "equivalent_wavevectors": 4, "frequency_cm-1": 10, "speed_km_per_s": 2.1, "lifetime_ps": 440, "percent_of_heat": 3.2}, {"branch": 3, "at": "q = (1/11, 0, 0)", "equivalent_wavevectors": 4, "frequency_cm-1": 15, "speed_km_per_s": 3.0, "lifetime_ps": 180, "percent_of_heat": 2.8}, {"branch": 3, "at": "q = (1/11, 1/11, 1/5)", "equivalent_wavevectors": 8, "frequency_cm-1": 30, "speed_km_per_s": 3.1, "lifetime_ps": 77, "percent_of_heat": 2.0}, {"branch": 2, "at": "q = (1/11, 0, 1/5)", "equivalent_wavevectors": 8, "frequency_cm-1": 15, "speed_km_per_s": 2.0, "lifetime_ps": 160, "percent_of_heat": 2.0}, {"branch": 1, "at": "q = (1/11, 0, 0)", "equivalent_wavevectors": 4, "frequency_cm-1": 8, "speed_km_per_s": 1.6, "lifetime_ps": 450, "percent_of_heat": 1.9}, {"branch": 1, "at": "q = (2/11, 1/11, 1/5)", "equivalent_wavevectors": 16, "frequency_cm-1": 18, "speed_km_per_s": 1.9, "lifetime_ps": 100, "percent_of_heat": 1.7}, {"branch": 3, "at": "q = (2/11, 1/11, 1/5)", "equivalent_wavevectors": 16, "frequency_cm-1": 39, "speed_km_per_s": 2.5, "lifetime_ps": 55, "percent_of_heat": 1.6}], "heat_capacity_weighted_anharmonic_linewidth_percent_of_frequency": 1.0, "cubic_forces_at_classical_thermal_displacements_percent_of_harmonic": 22, "four_phonon_percent_of_heat_carrying_phonons_scattering": 20, "tunnelling_percent_of_conductivity": 1}, "ground_state": {"method": "r²SCAN+rVV10", "program": "dft", "energy_above_hull_meV_per_atom": 0, "magnetic_order": "none"}, "notes_on_the_results": {"notes": ["The conductivity would be 27% higher without four-phonon scattering, and unchanged in the relaxation-time approximation.", "Our own correction for the longest sound waves, which phono3py's mesh samples poorly, gives 10% of the conductivity.", "By the fitted force constants, the lowest optical mode at Γ is 49 cm⁻¹, with 88% of its kinetic energy on Te; and the lowest mode of the waves that double the cell, at q = (1/2, 0, 1/2), is 31 cm⁻¹, with 75% of its kinetic energy on Te and 23% on Ga. Under 40 cm⁻¹ the fit can be off by tens of cm⁻¹, and can hide a weak instability. A mode can be low because its atoms are heavy, so these shares needn't show which atom is held most loosely.", "A separate calculation of its harmonic spectrum, by frozen waves, found no imaginary mode at its own wavevectors."]}, "run_times": {"this_property": ["Drawing of randomly displaced supercells: 1 s on 4 vCPUs (AMD EPYC).", "r²SCAN+rVV10 single point, 139 runs: from 10 s (24 atoms, 9 k-points) to 3.0 min (40 atoms, 9 k-points) on 4 vCPUs, summing to 67 min.", "r²SCAN+rVV10 single point, 4 runs (40 atoms): from 11 s (9 k-points) to 30 s (12 k-points) on 16 vCPUs, summing to 93 s.", "r²SCAN+rVV10 single point (40 atoms, 16 k-points): 3 s on one H100 GPU.", "r²SCAN DFPT permittivity and Born charges with their ground state (8 atoms, 75 k-points, further k-points of its own for the field's response): 29 s on 4 vCPUs (Intel Xeon 6975P-C).", "phono3py and FourPhonon, phonon Boltzmann transport with three-phonon scattering and randomly sampled four-phonon processes, after a fit of force constants to given forces (8 atoms, 1,210 three-phonon q-points): 2.5 min on 16 vCPUs (Intel Xeon).", "Together these used 5.6 vCPU-hours and 3 s of an H100."]}}